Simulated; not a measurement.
{"formula": "Tb3CuSiS7", "space_group": "P6_3", "property": "band gap", "method": {"name": "HSE06, without phonons or spin–orbit coupling", "program": "our DFT code", "known_error": "In our tests on 80 compounds of Cu or Ag, HSE06 missed the measured gap by 0.35 eV on average, and was usually too narrow."}, "notes": ["HSE06's band edges were sought on its k-mesh, at points where the ground state's bands lie at or near their edges, and where its own levels pointed to a narrower gap. So a place that symmetry doesn't fix is usually taken from those bands, and is only rough.", "Real 4f levels can lie within the gap, and absorb light below it.", "Coordinates of k are in the reciprocal axes of the conventional cell.", "The remaining notes are on the crystal's structure and ground state.", "Tb is calculated as trivalent, with its 4f electrons held in the core, so their moment and levels are left out. Its PAW file is pslibrary's, regenerated with an added f projector that was set by agreement with VASP."], "values": {"band_gap_eV": 2.68, "gap_type": "indirect", "valence_top_at": "near k = (0, 0, 0.25)", "conduction_bottom_at": "K", "least_direct_gap_eV": 2.9, "least_direct_gap_at": "near k = (0.36, 0.23, 0)"}, "structure": {"cell": {"a": 9.91, "c": 5.696}, "sites": [["Tb", "6c", 0.128, 0.3572, 0], ["Cu", "2a", 0, 0, 0.4608], ["Si", "2b", "1/3", "2/3", 0.589], ["S", "2b", "1/3", "2/3", 0.2205], ["S", "6c", 0.0928, 0.256, 0.4751], ["S", "6c", 0.1076, 0.5842, 0.7367]], "relaxed_in": "r²SCAN", "starting_structure": "a calculated one from the Materials Project"}, "ground_state": {"method": "r²SCAN", "program": "our DFT code", "energy_above_hull_meV_per_atom": 0, "band_gap_eV": 2.01, "magnetic_order_without_4f_moments": "none"}, "run_times": {"this_property": ["Our DFT code, HSE06 single point with band energies (24 atoms, 36 k-points, bands at 4 k-points): 6.5 min on 16 vCPUs (AMD EPYC)."]}}